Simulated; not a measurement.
{"formula": "Pt4GaSn", "space_group": "P4/mmm", "property": "relaxed structure and formation energy", "method": {"name": "r²SCAN", "program": "our DFT code", "known_error": "On alloys and other crystals with few anions or none in our tests, it missed measured formation enthalpies by 0.05 eV per atom and volumes by 1.5% on average. Its competing phases and elements may have used any of our builds. Put on one zero, their energies agreed within 0.13 meV per atom in nine of ten, but about one magnetic run in fifty ended in another state."}, "notes": ["A learned potential took the relaxation's first steps, and DFT finished it. No distortion of lower symmetry was looked for, except any that an order of spins or orbitals brings, so the crystal may be unstable against one.", "The values with spin–orbit coupling rest on a further run, with no atom moved. All the others leave it out. In our tests on six compounds, our DFT code and VASP differed by 0.01 eV per atom on average in the coupling's effect on the formation energy.", "The hull is built from a list of measured and predicted phases of these elements, in the same method. Most of those were relaxed by a learned potential and then loosely by DFT, which in a few left the potential's cell as it was.", "In our tests the cohesive energies of 22 transition metals missed by 0.4 eV per atom on average, and a compound carries its elements' errors in proportion.", "The states at the Fermi level are averaged over about 0.1 eV.", "The formation energy is relative to fcc Pt, α-Ga and grey Sn.", "Our list of phases has no other structure of this formula, so none was compared.", "r²SCAN puts grey tin, the reference for Sn, about 0.1 eV per atom too far below white tin, the metal (against the real difference in Mehl et al., arXiv:2010.07168). So a metal's formation energy can be about 0.1 eV too high for each Sn atom, as our fit to measured intermetallics also finds, with a wide scatter. That changes its energy above the hull only where elemental Sn is a competing phase."], "values": {"formation_energy_eV_per_atom": -0.466, "energy_above_hull_meV_per_atom": 56, "cohesive_energy_eV_per_atom": 5.27, "band_gap_eV": 0.0, "states_at_fermi_level_per_eV_per_atom": 0.32, "unenhanced_sommerfeld_coefficient_mJ_per_K2_per_mol_of_atoms": 0.75, "density_g_per_cm3": 14.94, "volume_Å3_per_atom": 17.94, "magnetic_order": "none", "formation_energy_with_spin_orbit_eV_per_atom": -0.419, "band_gap_with_spin_orbit_eV": 0.0, "states_at_fermi_level_with_spin_orbit_per_eV_per_atom": 0.32, "dimensions_of_bonding": 3, "is_polar": false, "nearest_neighbours_Å": {"Pt–Ga": 2.54, "Pt–Sn": 2.71}, "neighbours": {"Pt": "2 Ga at 2.54 Å, 2 Sn at 2.71 Å and 5 Pt (4 at 2.80 and 1 at 3.18 Å)", "Ga": "8 Pt at 2.54 Å [cube]", "Sn": "8 Pt at 2.71 Å [distorted cube]"}, "shortest_distances_of_other_pairs_Å": {"Ga–Ga": 3.96, "Sn–Sn": 3.96}, "lowest_mixture_of_other_formulas": [{"formula": "Pt3Ga", "space_group": "P4/mbm", "share_of_atoms": 0.667, "formation_energy_eV_per_atom": -0.48, "structure_is_from": "the Materials Project"}, {"formula": "PtSn", "space_group": "P6_3/mmc", "share_of_atoms": 0.333, "formation_energy_eV_per_atom": -0.607, "structure_is_from": "the Materials Project"}], "energy_above_that_mixture_meV_per_atom": 56}, "structure": {"cell": {"a": 3.957, "c": 6.876}, "sites": [["Pt", "4i", 0, 0.5, 0.2312], ["Ga", "1a", 0, 0, 0], ["Sn", "1d", 0.5, 0.5, 0.5]], "relaxed_in": "r²SCAN", "before_relaxation": {"source": "a calculated one from the Alexandria database", "space_group": "P4/mmm", "cell": {"a": 4.01, "c": 6.882}, "sites": [["Pt", "4i", 0, 0.5, 0.2315], ["Ga", "1a", 0, 0, 0], ["Sn", "1d", 0.5, 0.5, 0.5]]}}, "notes_on_the_results": {"notes": ["No lower state came from starting with parallel spins."]}, "run_times": {"relaxation_and_ground_state": ["The learned potential PET-MAD, first guess at the structure, which DFT may not use (6 atoms): 12 s on 4 vCPUs (AMD EPYC).", "Our DFT code, r²SCAN single point, 5 runs (6 atoms): from 3 s (294 k-points, light settings) to 6 s (294 k-points, spin-polarised, light settings) on 4 vCPUs (AMD EPYC), summing to 25 s.", "Our DFT code, r²SCAN relaxation (6 atoms, 384 k-points, 9 steps): 11 s on 4 vCPUs (AMD EPYC).", "Our DFT code, r²SCAN relaxation (6 atoms, 810 k-points, 7 steps): 9 s on 16 vCPUs (AMD EPYC).", "Our DFT code, r²SCAN single point with band energies (6 atoms, 392 k-points, bands at 205 k-points): 8 s on 4 vCPUs (AMD EPYC).", "Our DFT code, r²SCAN single point with density of states (6 atoms, 216 k-points, 1,728-point k-mesh for the density of states): 9 s on 4 vCPUs (AMD EPYC).", "Our DFT code, r²SCAN+SOC single point with density of states (6 atoms, 216 k-points, 1,728-point k-mesh for the density of states): 18 s on 16 vCPUs (AMD EPYC).", "Together these used 12 vCPU-minutes."]}}